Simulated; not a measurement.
{"formula": "Sc3Zr5N8", "space_group": "R-3m", "property": "orbital make-up of the electronic states", "method": {"name": "r²SCAN, with Löwdin's projections of the states", "program": "our DFT code", "known_error": "In our tests on 61 crystals, our DFT code and VASP agreed within 0.05 eV on a centre and 1 point on a share nine times in ten, but another choice of orbitals often changes a share by 10 to 60% of itself, and typically moves a centre by 0.1 eV, or by 0.3 for an early metal's d and 0.7 for a metal's p."}, "notes": ["Our DFT code projects the states on free atoms' orbitals, made orthogonal by Löwdin's method, and our own script averages over energy, so counts and shares are approximate.", "A shell's centre is the mean energy of the middle 80% of its filled states, over all its element's atoms, and its marks are the means around their 10% and 90% points. Its count includes its share of the bonds, so a formally empty shell has one too.", "What a shell has below the lowest energy that is counted, as in the 2s bands of N, O and F, is left out, so its count can be short.", "Energies are from the Fermi level, and states are counted down to −12 eV. A shell may have gaps between its marks, so its centre is a mean and needn't be a level. Weight in a distant band can pull a mark far out, and the centre too.", "Densities of states are of both spins, and are converged to about 5%, except beside narrow peaks and in dips. Those at the Fermi level are averaged over about 0.1 eV, so beside a steep edge they take in its tail.", "The rest of the states lies in shells that aren't named, such as most elements' outer s, or in no orbital, as between the atoms. Most metals' empty p shells aren't projected on, so their neighbours' counts and shares take in part of that weight.", "The d shell of Sc is wide enough to take in part of the neighbours' states, so its weight in the filled states and at the Fermi level can be too high."], "values": {"filled_shells": {"Sc 3d": {"electrons_per_atom": 1.5, "centre_eV": -4.06, "lower_mark_eV": -6.1, "upper_mark_eV": -0.7}, "Zr 4d": {"electrons_per_atom": 2.4, "centre_eV": -4.34, "lower_mark_eV": -6.4, "upper_mark_eV": -0.6}, "N 2p": {"electrons_per_atom": 4.2, "centre_eV": -4.87, "lower_mark_eV": -6.3, "upper_mark_eV": -3.5}}, "states_at_the_fermi_level_per_eV_per_atom": 0.24, "mean_states_per_eV_per_atom_in_ranges_from_the_fermi_level": {"−1.5 to 0 eV": 0.17, "−0.3 to 0 eV": 0.25, "0 to 0.3 eV": 0.25, "0 to 1.5 eV": 0.34}, "shares_at_the_fermi_level_percent": {"Zr 4d": 60, "Sc 3d": 19, "N 2p": 18, "the rest": 3}, "states_at_the_fermi_level_per_eV_per_atom_of_its_element": {"Sc 3d": 0.24, "Zr 4d": 0.46, "N 2p": 0.087}}, "structure": {"cell": {"a": 6.433, "c": 15.79}, "sites": [["Sc", "9d", 0.5, 0, 0.5], ["Zr", "3a", 0, 0, 0], ["Zr", "3b", 0, 0, 0.5], ["Zr", "9e", 0.5, 0, 0], ["N", "6c", 0, 0, 0.2498], ["N", "18h", 0.1661, 0.8339, 0.084]], "relaxed_in": "r²SCAN", "starting_structure": "a calculated one from the Alexandria database"}, "ground_state": {"method": "r²SCAN", "program": "our DFT code", "energy_above_hull_meV_per_atom": 7, "magnetic_order": "none"}, "notes_on_the_results": {"notes": ["Within 1.5 eV of the Fermi level the density of states, per eV and atom and averaged over about 0.1 eV, is highest (0.41) at +1.15 eV. Within 1.5 eV of the Fermi level it is lowest (0.096) at the lower end of that range."]}, "run_times": {"this_property": ["Our DFT code, r²SCAN single point with density of states (16 atoms, 7×7×7 k-mesh, 13×13×13 k-mesh for the density of states): 20 s on 16 vCPUs (AMD EPYC)."]}}